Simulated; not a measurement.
{"formula": "Ba7InSb2O2", "space_group": "I4/mmm", "property": "magnetic ground state among collinear orders", "method": {"name": "r²SCAN+rVV10", "program": "dft", "known_error": "On metals with no moment on V to Ni or in an f shell in our tests, it told rightly whether a magnet has a net moment or is an antiferromagnet in 4 of 7, gave moments to 7 of 18 that have no magnetic order, and made weak magnets' moments several times too large. Its competing phases and elements may have used any of our builds. Put on one zero, their energies agreed within 0.13 meV per atom in nine of ten, but about one magnetic run in fifty ended in another state."}, "notes": ["The moments are spins alone, and a site's is that within a sphere whose radius is about 0.4 of its atom's shortest bond.", "The values with spin–orbit coupling rest on a further run, with no atom moved and the spins started along c. All the others leave it out.", "r²SCAN+rVV10 can give a metal moments that are too large, or that the real one lacks, and can choose the wrong order."], "caution": "Some of these results are doubtful; see the notes after them.", "structure": {"cell": {"a": 5.32, "c": 29.461}, "sites": [["Ba", "2a", 0, 0, 0], ["Ba", "4e", 0, 0, 0.2008], ["Ba", "8g", 0, 0.5, 0.0974], ["In", "2b", 0, 0, 0.5], ["Sb", "4e", 0, 0, 0.3194], ["O", "4e", 0, 0, 0.0978]], "relaxed_in": "r²SCAN+rVV10", "starting_structure": "a calculated one from the Alexandria database"}, "values": {"magnetic_order": "antiferromagnetic", "kind_of_order_is_decided_in_this_method": true, "net_moment_μB_per_formula_unit": 0.0, "site_moments_μB": {"In": [0.27, -0.27]}, "with_spin_orbit": {"sizes_of_spin_moments_μB": {"In": 0.26}}, "without_it_on_the_same_k_points": {"sizes_of_spin_moments_μB": {"In": 0.27}}, "list_of_orders": [{"order": "the ground state's order (spins opposed in half of the In–In pairs at 5.32 Å and 1/4 at 15.17 Å)", "energy_meV_per_magnetic_atom": -11.6}, {"order": "spins opposed in none of the In–In pairs at 5.32 Å and all at 15.17 Å", "energy_meV_per_magnetic_atom": -0.1}, {"order": "parallel spins", "energy_meV_per_magnetic_atom": 0}, {"order": "spins opposed in half of the In–In pairs at 5.32 Å and half at 15.17 Å", "energy_meV_per_magnetic_atom": 13.4}]}, "ground_state": {"method": "r²SCAN+rVV10", "program": "dft", "energy_above_hull_meV_per_atom": 15}, "notes_on_the_results": {"notes": ["By their coarse meshes of k-points, the list's energies can be several meV off.", "Spins are opposed in half of the In–In pairs at 5.32 Å and in half at 7.52 Å. The spins form (110) layers 3.8 Å apart, two up and two down.", "This is the lowest state found from six collinear starts. The list's distances and energies, per In, are from rougher runs with fewer k-points, on the structure relaxed from parallel spins. With the two compared states relaxed and with the full k-points, this state lies 15.5 meV per In below parallel spins. The list leaves out the state without moments, which lies at +46.", "In its magnetic order, a distortion strains the crystal by up to 0.4% and shifts atoms by up to 0.04 Å, which is averaged out in the structure that is given.", "The ground state's bands, in r²SCAN+rVV10, touch or overlap only slightly, and that functional can close a real gap."]}}